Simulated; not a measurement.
{"material": "amorphous Zr₁O₁.₇₁N₀.₁₉ on 4H-SiC", "family": "amorphous insulators on GaN and silicon carbide", "design": {"channel": "4H-SiC", "host": "Zr", "guest": null, "share": 0.4, "nitrogen": 0.1}, "what": "one cell of amorphous Zr₁O₁.₇₁N₀.₁₉", "formula": "Zr34N6O59", "method": "Quenched from the melt with the learned potential PET-MAD, which also gave the vibrations, and relaxed with its cell in r²SCAN (our DFT code). The gap with vibrations is from one snapshot, so its difference from the gap at rest is noisy. A gap is at Γ. It passes over one filled level for every 20 anions, and up to as many empty ones that are spread over fewer than ten atoms. The optical permittivity is from r²SCAN in VASP.", "check_against_measurements": {"summary": "Barriers for holes were compared with 18 photoemission values from three groups, mostly of simple oxides on GaN. A change of insulator within one group's values was 0.63 eV off, against 1.03 eV for predicting no change, but among the metal oxides alone it was hardly better than predicting no change. Barriers for electrons failed the same check (1.6 eV off, no better than no change), and oxynitrides, the interface's own dipole and the other properties are unchecked.", "properties": {"barrier for holes": {"bar": "missed, with an error in a change of 0.63 eV, where 0.5 was allowed and predicting no change gives 1.03", "least_change_taken_as_resolved": "0.65 eV"}}, "failed": {"barrier for electrons": "an error in a change of 1.63 eV, against a bar of 0.50 and 1.60 for predicting no change"}}, "caveats": ["The hybrid's gaps of these glasses can miss those of real films by about 2 eV either way. Silica's is 9.9 eV against a measured 8.9 (Afanas'ev and Stesmans, 2000), and MgO's barriers on GaN are 2.3 eV for holes and 0.1 for electrons, against a measured 1.2 and 2.8 (Supardan and colleagues, 2019)."], "caution": "Some of these results are doubtful; see the notes after them.", "quench_ps": 13.8, "partly_crystallised": false, "density_g_cm3": 5.047, "optical_permittivity_zz": 4.617, "gap_ev": {"r2scan": 3.311, "hse06": 4.18, "dielectric_dependent_pbe0": 4.656, "dielectric_dependent_pbe0_with_vibrations": 4.834}, "cations": {"Zr": {"anions_around": 6.353, "median_bond_angstrom": 2.133}}, "largest_force_left_ev_angstrom": 0.038, "structure_from_learned_potential": {"lattice_angstrom": [[11.07, 0.0, 0.0], [0.0, 11.07, 0.0], [0.0, 0.0, 11.07]], "sites_fractional": [["O", 0.6623, 0.8486, 0.7545], ["Zr", 0.8372, 0.0504, 0.1587], ["N", 0.5308, 0.8227, 0.4158], ["O", 0.6843, 0.9945, 0.5281], ["Zr", 0.5381, 0.3092, 0.2988], ["Zr", 0.6968, 0.179, 0.5893], ["N", 0.9665, 0.9386, 0.1085], ["Zr", 0.3026, 0.3486, 0.1219], ["O", 0.8605, 0.5101, 0.1327], ["O", 0.1349, 0.0328, 0.5962], ["Zr", 0.2466, 0.6522, 0.6298], ["O", 0.701, 0.9828, 0.2739], ["O", 0.0249, 0.3373, 0.1985], ["O", 0.5115, 0.1677, 0.5752], ["O", 0.4331, 0.709, 0.6377], ["Zr", 0.9854, 0.9036, 0.9209], ["Zr", 0.56, 0.0613, 0.174], ["Zr", 0.7326, 0.4541, 0.4786], ["O", 0.4589, 0.4407, 0.1193], ["Zr", 0.3098, 0.1058, 0.2718], ["O", 0.0774, 0.5743, 0.6204], ["O", 0.5973, 0.5467, 0.6172], ["O", 0.2652, 0.3534, 0.945], ["Zr", 0.8232, 0.2006, 0.8682], ["N", 0.3993, 0.9523, 0.1705], ["O", 0.3313, 0.2957, 0.3224], ["O", 0.1191, 0.4252, 0.3996], ["O", 0.1813, 0.832, 0.2824], ["O", 0.6751, 0.0086, 0.0433], ["Zr", 0.6101, 0.9784, 0.8781], ["O", 0.9959, 0.6435, 0.3605], ["O", 0.6631, 0.2816, 0.4378], ["Zr", 0.2945, 0.4582, 0.4091], ["N", 0.6432, 0.1322, 0.7798], ["N", 0.4164, 0.0465, 0.9148], ["O", 0.8904, 0.1678, 0.2919], ["O", 0.807, 0.7644, 0.2488], ["O", 0.4864, 0.4602, 0.4059], ["O", 0.0507, 0.0884, 0.8695], ["Zr", 0.1374, 0.9398, 0.4462], ["Zr", 0.2203, 0.1174, 0.9366], ["Zr", 0.8202, 0.9274, 0.6828], ["Zr", 0.4868, 0.9902, 0.5027], ["O", 0.0553, 0.6581, 0.1279], ["O", 0.1888, 0.9295, 0.9543], ["O", 0.2204, 0.1688, 0.1119], ["Zr", 0.0034, 0.797, 0.2258], ["O", 0.2491, 0.1936, 0.7643], ["Zr", 0.0494, 0.5158, 0.2368], ["Zr", 0.0265, 0.2647, 0.3784], ["O", 0.8617, 0.5531, 0.5646], ["O", 0.6689, 0.2182, 0.1919], ["O", 0.8601, 0.1984, 0.0479], ["O", 0.8904, 0.7519, 0.951], ["O", 0.1428, 0.1167, 0.3561], ["O", 0.0329, 0.2902, 0.5684], ["O", 0.8729, 0.104, 0.6521], ["Zr", 0.0622, 0.1575, 0.6923], ["Zr", 0.5115, 0.6386, 0.4767], ["O", 0.2365, 0.4922, 0.2155], ["O", 0.5237, 0.6669, 0.2293], ["O", 0.8108, 0.7929, 0.5525], ["Zr", 0.4356, 0.1446, 0.7414], ["O", 0.3016, 0.4712, 0.6037], ["O", 0.3269, 0.6453, 0.4218], ["O", 0.9713, 0.854, 0.7334], ["O", 0.4271, 0.9751, 0.6685], ["Zr", 0.3659, 0.7971, 0.2798], ["Zr", 0.7176, 0.8451, 0.3994], ["O", 0.6785, 0.4369, 0.2659], ["O", 0.7109, 0.5925, 0.8116], ["O", 0.8786, 0.3933, 0.3706], ["O", 0.3397, 0.7233, 0.1015], ["O", 0.6606, 0.6207, 0.0423], ["Zr", 0.5624, 0.6935, 0.7682], ["O", 0.4405, 0.2081, 0.1528], ["Zr", 0.9529, 0.4383, 0.6769], ["O", 0.4737, 0.3326, 0.7607], ["Zr", 0.4786, 0.6087, 0.0556], ["O", 0.4804, 0.5417, 0.8658], ["O", 0.9553, 0.5197, 0.835], ["O", 0.3243, 0.9603, 0.4059], ["O", 0.9709, 0.8817, 0.4023], ["O", 0.2583, 0.6075, 0.8012], ["Zr", 0.709, 0.6137, 0.2182], ["Zr", 0.8243, 0.3282, 0.1954], ["Zr", 0.3557, 0.8809, 0.9999], ["Zr", 0.9739, 0.7028, 0.5286], ["O", 0.826, 0.9962, 0.8692], ["Zr", 0.8395, 0.5862, 0.9483], ["O", 0.4978, 0.7898, 0.9188], ["O", 0.4905, 0.1142, 0.3477], ["O", 0.9615, 0.2885, 0.7947], ["O", 0.736, 0.3608, 0.9118], ["O", 0.1468, 0.7851, 0.5498], ["Zr", 0.6392, 0.4207, 0.773], ["O", 0.6884, 0.6322, 0.4086], ["Zr", 0.3305, 0.4424, 0.7984], ["N", 0.7613, 0.3516, 0.648]]}, "structure_after_r2scan": {"lattice_angstrom": [[11.053, -0.09, -0.14], [-0.09, 11.084, -0.049], [-0.14, -0.049, 11.093]], "sites_fractional": [["O", 0.6625, 0.85, 0.7507], ["Zr", 0.8387, 0.0482, 0.1596], ["N", 0.5308, 0.824, 0.4139], ["O", 0.6859, 0.9969, 0.5295], ["Zr", 0.539, 0.3066, 0.3007], ["Zr", 0.6945, 0.1808, 0.5938], ["N", 0.9718, 0.9418, 0.1123], ["Zr", 0.3064, 0.3471, 0.1183], ["O", 0.8591, 0.506, 0.137], ["O", 0.076, 0.0363, 0.5787], ["Zr", 0.2501, 0.6543, 0.6264], ["O", 0.7016, 0.9837, 0.2757], ["O", 0.0195, 0.3346, 0.2043], ["O", 0.5099, 0.1676, 0.5757], ["O", 0.437, 0.7124, 0.6352], ["Zr", 0.9849, 0.9054, 0.9241], ["Zr", 0.5585, 0.0594, 0.1749], ["Zr", 0.7301, 0.4539, 0.4802], ["O", 0.4614, 0.4415, 0.117], ["Zr", 0.3085, 0.1053, 0.2677], ["O", 0.0791, 0.5786, 0.6207], ["O", 0.6005, 0.5529, 0.6196], ["O", 0.2692, 0.353, 0.9402], ["Zr", 0.8272, 0.2017, 0.868], ["N", 0.396, 0.9508, 0.1675], ["O", 0.336, 0.2954, 0.32], ["O", 0.1238, 0.4238, 0.4004], ["O", 0.1799, 0.8274, 0.2788], ["O", 0.672, 0.0023, 0.0485], ["Zr", 0.6133, 0.9764, 0.8802], ["O", 0.9959, 0.638, 0.3569], ["O", 0.6618, 0.2777, 0.4401], ["Zr", 0.2993, 0.456, 0.4074], ["N", 0.6386, 0.1321, 0.7837], ["N", 0.4174, 0.0436, 0.9128], ["O", 0.8915, 0.164, 0.2956], ["O", 0.805, 0.7648, 0.2462], ["O", 0.4931, 0.4604, 0.4099], ["O", 0.0489, 0.0899, 0.8697], ["Zr", 0.1357, 0.9411, 0.4434], ["Zr", 0.2222, 0.1145, 0.9342], ["Zr", 0.8206, 0.9299, 0.6841], ["Zr", 0.4851, 0.9909, 0.5003], ["O", 0.0533, 0.6507, 0.123], ["O", 0.1874, 0.9276, 0.9503], ["O", 0.22, 0.1691, 0.1078], ["Zr", 0.0005, 0.7923, 0.2188], ["O", 0.2467, 0.1855, 0.7602], ["Zr", 0.0527, 0.5128, 0.2356], ["Zr", 0.0269, 0.2635, 0.3845], ["O", 0.8625, 0.5561, 0.5637], ["O", 0.6674, 0.2166, 0.1942], ["O", 0.8565, 0.1955, 0.0502], ["O", 0.8901, 0.7534, 0.9611], ["O", 0.1483, 0.1201, 0.3568], ["O", 0.0338, 0.298, 0.5737], ["O", 0.8627, 0.1135, 0.6734], ["Zr", 0.0607, 0.1647, 0.6957], ["Zr", 0.5142, 0.6414, 0.4765], ["O", 0.2385, 0.4873, 0.2135], ["O", 0.5257, 0.6647, 0.2284], ["O", 0.8187, 0.8007, 0.5486], ["Zr", 0.4375, 0.1428, 0.7413], ["O", 0.3045, 0.4734, 0.6013], ["O", 0.3288, 0.6435, 0.4185], ["O", 0.9677, 0.8541, 0.7424], ["O", 0.4112, 0.9794, 0.6587], ["Zr", 0.3624, 0.7954, 0.2755], ["Zr", 0.7175, 0.8476, 0.3972], ["O", 0.6793, 0.435, 0.2712], ["O", 0.7147, 0.5939, 0.8164], ["O", 0.8763, 0.3863, 0.3786], ["O", 0.3408, 0.7222, 0.0969], ["O", 0.6623, 0.6174, 0.0442], ["Zr", 0.5664, 0.6926, 0.7677], ["O", 0.4404, 0.2067, 0.1521], ["Zr", 0.9536, 0.4446, 0.6804], ["O", 0.4725, 0.3334, 0.7578], ["Zr", 0.4808, 0.609, 0.0541], ["O", 0.4846, 0.5411, 0.8643], ["O", 0.9579, 0.5252, 0.8388], ["O", 0.3226, 0.9597, 0.4022], ["O", 0.974, 0.8743, 0.3924], ["O", 0.2664, 0.6112, 0.7972], ["Zr", 0.7096, 0.6107, 0.2208], ["Zr", 0.8228, 0.3258, 0.2011], ["Zr", 0.356, 0.8782, 0.9948], ["Zr", 0.9749, 0.7026, 0.5226], ["O", 0.8216, 0.9948, 0.8746], ["Zr", 0.8446, 0.5858, 0.9551], ["O", 0.5015, 0.7906, 0.9176], ["O", 0.4896, 0.1119, 0.3469], ["O", 0.9662, 0.294, 0.7977], ["O", 0.7416, 0.3616, 0.9107], ["O", 0.1497, 0.7896, 0.5492], ["Zr", 0.6406, 0.423, 0.7755], ["O", 0.6904, 0.6354, 0.4096], ["Zr", 0.3324, 0.4437, 0.7947], ["N", 0.7598, 0.3561, 0.6501]]}, "notes_on_the_results": {"known_limit": "Against 12 measured cases on GaN and SiC, ten of this method's conduction edges were within about 0.8 eV, as often high as low. MgO's was about 3 eV too low, and that of an oxide of Al and Ti 1.5 eV too high. So a change in the barrier for electrons between insulators was no better than predicting none. "}, "run_times": ["r²SCAN and HSE06 on the channel's crystal in our DFT code (8 atoms): 8 s on 16 vCPUs (Intel Xeon).", "melt, quench and vibrations of the glass with PET-MAD, 6 runs (99 atoms): 1,173 to 2,043 s each on 4 vCPUs (AMD EPYC, Intel Xeon).", "r²SCAN relaxation of the glass in our DFT code, 6 runs (99 atoms): 108 to 392 s each on 16 vCPUs (AMD EPYC).", "levels of the glass in our DFT code, once with HSE06 and twice with dielectric-dependent PBE0, 6 runs (99 atoms): 217 to 528 s each on 16 vCPUs (AMD EPYC, Intel Xeon).", "melt and quench of the insulator on the channel with PET-MAD, 10 runs (275 atoms): 702 to 2,005 s each on 16 vCPUs (AMD EPYC, Intel Xeon).", "r²SCAN relaxation of the stack in our DFT code, 10 runs (371 atoms): 228 to 626 s each on 16 vCPUs (AMD EPYC, Intel Xeon)."]}